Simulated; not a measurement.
{"material": "amorphous La₅₅Si₄₅ oxide", "nominal_atomic_percent": {"La": 20.18, "O": 63.3, "Si": 16.51}, "how_its_cells_were_made": "The learned potential PET-MAD-S 1.6 cooled 6 melts of about 99 atoms (starting temperature 3600 to 4100 K) at 80 to 91 K/ps, with its pressure corrected to DFT's, to 45% of their starting temperature, and then to 300 K in a few ps. VASP, in r²SCAN+rVV10 without spin, then relaxed each glass's atoms and volume at 0 K. Springs kept the hot anions from pairing. So fast a quench leaves more disorder than a real glass has, and the composition may really crystallise or unmix.", "cell": "Number 6 of 6. One cell's values scatter about the glass's.", "atoms_in_the_cell": {"La": 20, "O": 62, "Si": 16}, "structure": {"method": "A learned potential's quench, last relaxed in r²SCAN+rVV10 by our DFT code.", "cubic_cell_side_angstrom": 11.417, "positions_angstrom": {"La": [[10.75, 8.9, 10.63], [3.16, 8.94, 9.93], [2.73, 5.64, 0.86], [10.26, 6.36, 1.94], [1.89, 0.86, 4.88], [7.44, 2.75, 2.32], [7.74, 6.73, 8.48], [6.53, 10.19, 10.45], [11.15, 2.54, 2.02], [4.38, 6.23, 5.02], [9.51, 10.63, 2.19], [7.65, 8.19, 4.2], [11.29, 2.39, 7.96], [8.72, 3.81, 10.75], [1.58, 8.66, 2.67], [5.24, 1.98, 10.88], [3.1, 4.85, 8.65], [4.97, 11.25, 2.89], [7.58, 0.16, 5.77], [11.18, 6.54, 6.47]], "O": [[1.11, 6.44, 2.27], [0.87, 0.2, 7.07], [4.95, 3.28, 8.86], [5.51, 7.58, 3.29], [4.42, 3.6, 5.09], [0.03, 4.32, 6.02], [0.98, 6.0, 8.45], [6.47, 2.92, 6.79], [7.91, 8.24, 10.51], [1.96, 3.7, 4.14], [6.16, 1.04, 1.43], [10.42, 4.52, 9.26], [1.98, 2.73, 6.57], [0.15, 0.26, 1.47], [1.05, 3.64, 0.54], [0.48, 10.33, 4.25], [3.61, 7.82, 1.44], [4.43, 10.77, 10.29], [0.01, 6.54, 10.94], [11.35, 2.04, 4.38], [6.33, 1.87, 4.43], [4.01, 4.78, 2.87], [6.32, 10.57, 7.46], [10.11, 7.11, 8.72], [5.69, 8.4, 8.8], [1.6, 9.89, 0.13], [10.84, 8.83, 1.55], [4.76, 8.57, 6.3], [9.57, 4.03, 1.65], [6.78, 4.54, 4.75], [9.18, 10.64, 11.09], [8.53, 6.05, 0.1], [2.45, 9.43, 7.1], [0.84, 9.65, 9.01], [9.04, 1.21, 3.66], [8.78, 5.71, 6.32], [10.88, 7.87, 4.45], [3.22, 6.56, 10.14], [7.35, 4.46, 8.81], [7.25, 8.2, 6.65], [2.58, 10.99, 2.26], [9.33, 9.95, 4.81], [9.14, 3.57, 4.58], [2.18, 1.22, 0.11], [6.82, 10.34, 4.07], [3.62, 10.65, 5.03], [1.62, 2.89, 9.43], [8.64, 6.01, 3.73], [11.24, 9.22, 6.62], [8.26, 8.12, 1.78], [3.58, 1.95, 3.19], [5.37, 5.35, 7.28], [2.79, 8.07, 4.79], [6.69, 3.5, 0.34], [7.48, 1.0, 10.16], [6.08, 7.03, 0.7], [5.66, 9.5, 1.33], [3.43, 3.55, 11.12], [2.42, 5.39, 6.12], [9.09, 1.51, 0.84], [9.51, 1.58, 6.31], [10.04, 1.56, 9.81]], "Si": [[8.41, 4.98, 4.93], [10.83, 9.4, 5.01], [5.99, 9.01, 7.33], [11.12, 5.97, 9.45], [3.53, 3.47, 3.66], [5.2, 8.0, 1.72], [6.05, 4.01, 7.97], [9.8, 2.08, 4.82], [2.01, 2.77, 10.99], [5.99, 3.18, 5.28], [1.66, 11.3, 0.95], [1.59, 4.04, 5.72], [8.99, 0.81, 10.77], [7.67, 7.36, 0.45], [0.96, 10.08, 7.48], [3.37, 9.24, 5.74]]}}, "density": {"method": "The volume that VASP's r²SCAN+rVV10 gave after the learned potential's quench.", "known_error": "It was 4% from the measured density (root mean square) in 45 oxide glasses and dense films.", "g_per_cm3": 4.71}, "thermal_conductivity": {"method": "Calculated by the harmonic theory of Allen and Feldman, in r²SCAN+rVV10 without spin, by our plane-wave PAW DFT code. That relaxed the cell's atoms again at its volume, to 0.003 eV/Å, and found its force constants by perturbation theory, at 500 eV and Γ. They were interpolated to 4×4×4 wavevectors, with the long-ranged forces of the Born charges. A mode's diffusivity sums its couplings to the others by the heat flux, and we gave that sum's delta function a Gaussian's standard deviation of 1.1 meV, which is four spacings of the lower half of the modes. The modes have Bose–Einstein statistics, and the structure is frozen at every temperature. Anharmonicity, the long free paths of sound waves, any electrons' heat and a film's interfaces are left out.", "known_error": "It usually reads low, and it failed its check on films. For about 55 bulk oxide glasses at room temperature, it gave a median 0.8 of the measured value, and 0.65 to 1.1 for eight in ten. About a quarter of those were measured as diffusivities, which we multiplied by our own heat capacities. For 19 oxide and nitride films the median was 0.8 too, but that range was 0.5 to 1.6, and it predicted the changes between one laboratory's films no better than assuming none. In–Zn and In–Ga–Zn oxides read 0.45 to 0.75, and no oxide of Hf or Zr could be checked. Other temperatures are nearly unchecked, and the cold values can be much lower still, as Si₃N₄'s was at 100 K.", "cautions": ["Some of these results are doubtful; see the notes after them."], "at_300_k_w_per_m_k": 0.615, "along_x_y_and_z_at_300_k_w_per_m_k": [0.629, 0.651, 0.566], "by_temperature_w_per_m_k": {"100 K": 0.359, "150 K": 0.461, "200 K": 0.531, "250 K": 0.58, "300 K": 0.615, "400 K": 0.662, "500 K": 0.691, "600 K": 0.709}, "notes_on_the_results": {"cautions": ["In this cell, some interpolated modes away from Γ are imaginary, and are left out."]}}, "dielectric_response": {"method": "Perturbation theory in r²SCAN+rVV10 by our DFT code, on a shifted 2×2×2 mesh, with the ions' part from the harmonic modes at Γ. One soft mode can dominate that part in a cell.", "known_error": "These weren't themselves checked against measurements. In 356 oxide cells both constants were a median 2% above those of a method in VASP, whose static constant erred by about 25% against measured oxides. That one was 1.6 to 1.8 times too high for five of nine films with much La or Zr, and only 0.4 to 0.6 of the four highest measured constants, those of Nb₂O₅, SrTa₂O₆, LaLuO₃ and a bismuth borate.", "electronic_dielectric_constant": 3.29, "static_dielectric_constant": 15.3, "mean_born_charges_e": {"La": 4.0, "O": -2.1, "Si": 3.15}}, "run_times": ["r²SCAN+rVV10 relaxation, perturbation theory with a field and Allen–Feldman sums in our DFT code (98 atoms): 676 s on 16 vCPUs (AMD EPYC)."]}